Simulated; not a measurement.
{"formula": "YRh2Ge", "space_group": "I4/mmm", "property": "orbital make-up of the electronic states", "method": {"name": "r²SCAN, with Löwdin's projections of the states", "program": "our DFT code", "known_error": "In our tests on 61 crystals, our DFT code and VASP agreed within 0.05 eV on a centre and 1 point on a share nine times in ten, but another choice of orbitals often changes a share by 10 to 60% of itself, and typically moves a centre by 0.1 eV, or by 0.3 for an early metal's d and 0.7 for a metal's p."}, "notes": ["Our DFT code projects the states on free atoms' orbitals, made orthogonal by Löwdin's method, and our own script averages over energy, so counts and shares are approximate.", "A shell's centre is the mean energy of the middle 80% of its filled states, over all its element's atoms, and its marks are the means around their 10% and 90% points. Its count includes its share of the bonds, so a formally empty shell has one too.", "Energies are from the Fermi level, and states are counted down to −12 eV, or −17 for Y 4d, Ge 4s and Ge 4p. A shell may have gaps between its marks, so its centre is a mean and needn't be a level. Weight in a distant band can pull a mark far out, and the centre too.", "Densities of states are of both spins, and are converged to about 5%, except beside narrow peaks and in dips. Those at the Fermi level are averaged over about 0.1 eV, so beside a steep edge they take in its tail.", "The rest of the states lies in shells that aren't named, such as most elements' outer s, or in no orbital, as between the atoms. Most metals' empty p shells aren't projected on, so their neighbours' counts and shares take in part of that weight.", "The d shell of Y is wide enough to take in part of the neighbours' states, so its weight in the filled states and at the Fermi level can be too high."], "caution": "The crystal's structure or ground state is in some doubt; see the notes after the results.", "values": {"filled_shells": {"Y 4d": {"electrons_per_atom": 2.2, "centre_eV": -3.21, "lower_mark_eV": -7.0, "upper_mark_eV": -0.9}, "Rh 4d": {"electrons_per_atom": 8.4, "centre_eV": -2.65, "lower_mark_eV": -4.4, "upper_mark_eV": -1.3}, "Ge 4s": {"electrons_per_atom": 1.4, "centre_eV": -9.37, "lower_mark_eV": -10.0, "upper_mark_eV": -4.3}, "Ge 4p": {"electrons_per_atom": 2.7, "centre_eV": -3.87, "lower_mark_eV": -5.3, "upper_mark_eV": -1.0}}, "states_at_the_fermi_level_per_eV_per_atom": 0.27, "mean_states_per_eV_per_atom_in_ranges_from_the_fermi_level": {"−1.5 to 0 eV": 0.53, "−0.3 to 0 eV": 0.27, "0 to 0.3 eV": 0.32, "0 to 1.5 eV": 0.51}, "shares_at_the_fermi_level_percent": {"Rh 4d": 47, "Ge 4p": 23, "Y 4d": 20, "Ge 4s": 2, "the rest": 9}, "states_at_the_fermi_level_per_eV_per_atom_of_its_element": {"Y 4d": 0.21, "Rh 4d": 0.25, "Ge 4s": 0.017, "Ge 4p": 0.24}}, "structure": {"cell": {"a": 4.323, "c": 7.075}, "sites": [["Y", "2a", 0, 0, 0], ["Rh", "4d", 0, 0.5, 0.25], ["Ge", "2b", 0, 0, 0.5]], "relaxed_in": "r²SCAN", "starting_structure": "a guess, made by putting other elements into a known structure and scaling its cell"}, "ground_state": {"method": "r²SCAN", "program": "our DFT code", "energy_above_hull_meV_per_atom": 197, "magnetic_order": "none", "kind_of_order_is_decided_in_this_method": false}, "notes_on_the_results": {"notes": ["Within 1.5 eV of the Fermi level the density of states, per eV and atom and averaged over about 0.1 eV, is highest (1.49) at the lower end of that range. Within 1.5 eV of the Fermi level it is lowest (0.25) at the upper end of that range.", "The remaining notes are on the crystal's structure and ground state.", "The crystal's relaxation began in space group Fm-3m with 4 atoms in the primitive cell, and didn't keep that symmetry.", "The crystal lies 197 meV per atom above another structure of this formula, one from the Materials Project in space group P6_3/mmc.", "A rougher run with a net moment of 1 μB held in the primitive cell lay 6.3 meV per atom lower, so a state with moments probably lies lower."]}, "run_times": {"this_property": ["Our DFT code, r²SCAN single point with density of states (8 atoms, 320 k-points, 2,250-point k-mesh for the density of states): 12 s on 16 vCPUs (AMD EPYC)."]}}